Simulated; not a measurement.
{"formula": "SrGaUO5", "space_group": "C2/c", "property": "electric field gradients and quadrupole couplings", "method": {"name": "r²SCAN+U (U = 1 eV on uranium)", "program": "dft", "known_error": "In our tests on 74 crystals, none a known magnet or with a U, 83 quadrupole couplings lay typically 10% from the measured ones, but small ones can be far off, and in four salts with nearly degenerate d orbitals Fe's Mössbauer splittings were mostly 1.6 to 3 times too large."}, "notes": ["The gradients are for atoms at rest. Vzz is the tensor's principal value of largest size. A coupling is the size of eQVzz/h, for the isotope's tabulated quadrupole moment Q (Stone, IAEA, INDC(NDS)-0833, 2021). A site's number counts its element's sites in the structure's order.", "Spin–orbit coupling is left out, which can move the gradients at and beside U. In our tests it moved some heavy elements' by next to nothing, and Bi's in Bi₂Se₃ by over half.", "The gradients are those of the magnetic state, whose order, uneven filling of the orbitals or slight distortion can give a site a gradient or an asymmetry that the structure's symmetry forbids. Where it makes a site's atoms differ, the largest is given. An NQR line leaves out the hyperfine field of that order, which would split it.", "The remaining notes are on the crystal's structure and ground state.", "The ground state's moments on uranium are the spins alone, without the orbital moments that spin–orbit coupling brings. The real moments on uranium, and their order, may be quite different, or they may vanish.", "In our tests on UO₂, CeO₂ and CeF₃, the gap in r²SCAN+U was about 1 to 3 eV too narrow (against the measured gaps in Chen and Kaltsoyannis, J. Phys. Chem. C 126, 11426, 2022; Lukens et al., Chemical Science, 2023; and Itoh et al., Journal of Luminescence, 2009).", "With spin–orbit coupling a gap in r²SCAN+U is usually too narrow, so it needn't be nearer the real one than the gap without.", "r²SCAN+U can choose the wrong magnetic order, or give one to a crystal that really has none."], "caution": "Some of these results are doubtful; see the notes after them.", "values": {"sites": {"Sr": {"Vzz_1e21_V_per_m2": 12.8, "asymmetry": 0.36, "isotope": "87Sr", "quadrupole_coupling_size_MHz": 94.7, "highest_NQR_line_MHz": 15.6}, "Ga": {"Vzz_1e21_V_per_m2": 3.02, "asymmetry": 0.4, "Vzz_axis": "at 75° to its shortest bond (to O)", "isotope": "69Ga", "quadrupole_coupling_size_MHz": 12.5, "highest_NQR_line_MHz": 6.41}, "U": {"Vzz_1e21_V_per_m2": null}, "O1": {"Vzz_1e21_V_per_m2": -1.48, "asymmetry": 0.89, "isotope": "17O", "quadrupole_coupling_size_MHz": 0.916, "highest_NQR_line_MHz": 0.247}, "O2": {"Vzz_1e21_V_per_m2": 5.27, "asymmetry": 0.11, "isotope": "17O", "quadrupole_coupling_size_MHz": 3.26, "highest_NQR_line_MHz": 0.977}, "O3": {"Vzz_1e21_V_per_m2": 5.15, "asymmetry": 0.05, "isotope": "17O", "quadrupole_coupling_size_MHz": 3.19, "highest_NQR_line_MHz": 0.956}}}, "structure": {"cell": {"a": 7.099, "b": 9.62, "c": 7.845, "beta": 113.23}, "sites": [["Sr", "4e", 0, 0.3367, 0.25], ["Ga", "4e", 0, 0.6837, 0.25], ["U", "4a", 0, 0, 0], ["O", "4e", 0, 0.0825, 0.25], ["O", "8f", 0.1067, 0.206, 0.6166], ["O", "8f", 0.185, 0.4403, 0.912]], "relaxed_in": "r²SCAN+U (U = 1 eV on uranium)", "starting_structure": "a calculated one from the Alexandria database"}, "ground_state": {"method": "r²SCAN+U", "program": "dft", "energy_above_hull_meV_per_atom": 20, "magnetic_order": "antiferromagnetic"}, "notes_on_the_results": {"notes": ["In 10²¹ V/m², Vzz comes out as +18.1 (asymmetry 0.82) at U. That isn't given as a value, since the f shell may be partly filled, and this calculation can't be relied on for which of its orbitals are filled.", "By Löwdin's projections, Ga's p orbital along the axis of Vzz holds 0.41 electrons, and the two across it 0.44 each on average. These counts move charge from anions to cations, so they compare only between sites with like neighbours, and to about 0.03 electron. In our tests an imbalance of under 0.2 electron followed the gradient poorly.", "Where the asymmetry is near 1, Vzz's sign and axis say little.", "The remaining notes are on the crystal's structure and ground state.", "The electrons with a U may settle in several states, and this is the lowest that a search found in this cell."]}, "run_times": {"this_property": ["r²SCAN+U single point with electric field gradients (16 atoms, 160 k-points, spin-polarised): 53 s on 16 vCPUs (Intel Xeon).", "r²SCAN+U single point (16 atoms, 160 k-points, spin-polarised): 32 s on 16 vCPUs (AMD EPYC).", "Together these used 23 vCPU-minutes."]}}